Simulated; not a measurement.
{"formula": "Ba2SnS5", "space_group": "P2_1/c", "property": "band gap under pressure", "method": {"name": "r²SCAN+rVV10, from cells of slightly less and more volume with the shape and atoms relaxed, at 0 K", "program": "dft", "known_error": "In our tests of r²SCAN on nine mostly stiff crystals without moments, the gap's dE/d ln V was on average 1.0 eV from the measured one and its dE/dP 7 meV per GPa, though a soft crystal's error per GPa can be many times that."}, "notes": ["The slopes leave out spin–orbit coupling, which can change them.", "The remaining notes are on the crystal's structure and ground state.", "The gap in r²SCAN+rVV10 is typically 20 to 30% too narrow, by our tests."], "caution": "Some of these results are doubtful; see the notes after them.", "values": {"gap_slope_with_pressure_meV_per_GPa": -29.0, "gap_slope_with_log_volume_eV": 1.04, "least_direct_gap_slope_with_log_volume_eV": 0.83, "hydrostatic_bulk_modulus_GPa": 35.9}, "structure": {"cell": {"a": 9.061, "b": 8.455, "c": 12.246, "beta": 113.5}, "sites": [["Ba", "4e", 0.0344, 0.1331, 0.348], ["Ba", "4e", 0.4155, 0.136, 0.1744], ["Sn", "4e", 0.3398, 0.7082, 0.985], ["S", "4e", 0.0506, 0.2502, 0.1018], ["S", "4e", 0.133, 0.5802, 0.4405], ["S", "4e", 0.2694, 0.627, 0.784], ["S", "4e", 0.2838, 0.5107, 0.101], ["S", "4e", 0.4038, 0.1765, 0.9047]], "relaxed_in": "r²SCAN+rVV10", "starting_structure": "a guess, made by putting other elements into another crystal's structure, and relaxing or resizing it with learned potentials"}, "ground_state": {"method": "r²SCAN+rVV10", "program": "dft", "energy_above_hull_meV_per_atom": 0, "band_gap_eV": 2.28, "band_gap_with_spin_orbit_eV": 2.28, "magnetic_order": "none"}, "notes_on_the_results": {"notes": ["With 2% less and more volume (steps of 0.02 in ln V), and the shape and atoms relaxed, the pressure changes by +0.76 and −0.68 GPa, which is a bulk modulus of 35.9 GPa. Each 1% of volume changes a by 0.22%, b by 0.59% and c by 0.15%, and the angles too.", "The r²SCAN+rVV10 gap changes by −22 meV when squeezed and by +20 meV when stretched, so dE/d ln V is 1.04 eV and dE/dP is −29.0 meV per GPa.", "The least direct gap changes by −17 meV when squeezed and by +16 meV when stretched, so its dE/d ln V is 0.83 eV and its dE/dP is −23.1 meV per GPa.", "A slope of under 1 eV in the volume is within the method's error, so even its sign is unsure."]}, "run_times": {"this_property": ["r²SCAN+rVV10 relaxation in a fixed cell, 7 runs (32 atoms, 48 k-points): from 30 s (5 steps) to 1.9 min (4 steps) on 16 vCPUs, summing to 7.4 min.", "r²SCAN+rVV10 single point with band energies, 3 runs (32 atoms, 12 k-points, bands at 25 k-points): 10 to 38 s each on 16 vCPUs, summing to 58 s.", "Together these used 2.2 vCPU-hours."]}}